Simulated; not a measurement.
{"formula": "HfFe4Ga", "space_group": "F-43m", "property": "plasma frequency and Fermi velocity", "method": {"name": "r²SCAN", "program": "The DFT code and BoltzTraP2 26.3.1", "known_error": "In our tests on 28 metals, its plasma frequencies missed the measured ones by 13% in the median and were mostly too high, most of all in the magnets Fe and FeSn, at 1.7 and 2.6 times the measured."}, "notes": ["BoltzTraP2 interpolated the bands from 220 irreducible k-points. The sums over the Fermi surface are at 300 K, without spin–orbit coupling. The plasma frequency is Drude's, unscreened. All electrons are taken to have one mean free path λ, which isn't calculated. Correlations that make electrons heavier are left out.", "These are the figures of the magnetic order that is given, and can change much with that order.", "The remaining notes are on the crystal's structure and ground state.", "r²SCAN puts the magnetic metals Cr, Fe and Co too low in energy beside many of their compounds, so one that has been made can seem unstable, most of all where that element is among its competing phases.", "r²SCAN can give a metal moments that are too large, or that the real one lacks, and can choose the wrong order."], "structure": {"cell": {"a": 6.869}, "sites": [["Hf", "4a", 0, 0, 0], ["Fe", "16e", 0.6253, 0.6253, 0.6253], ["Ga", "4c", 0.25, 0.25, 0.25]], "relaxed_in": "r²SCAN", "starting_structure": "a calculated one from the Alexandria database"}, "values": {"plasma_frequency_eV": 3.33, "rms_fermi_velocity_1e5_m_per_s": 2.56, "resistivity_times_mean_free_path_1e-16_ohm_m2": 13.5, "spin_polarisation_of_current_percent": 40}, "ground_state": {"method": "r²SCAN", "program": "dft", "energy_above_hull_meV_per_atom": 88, "magnetic_order": "ferrimagnetic"}, "notes_on_the_results": {"notes": ["The mean plasma frequency is 2.79 eV for the majority spin and 1.82 eV for the minority spin, which add in squares. In these sums the two spins have 0.25 and 0.62 states per eV and atom, with root-mean-square velocities of 3.98 and 1.65 × 10⁵ m/s. With one relaxation time, the current's spin polarisation is 40%, in favour of the majority spin."]}, "run_times": {"this_property": ["r²SCAN single point with band energies, 2 runs (6 atoms, 10×10×10 k-mesh, spin-polarised): 24 s (bands at 45 k-points) and 25 s (bands at 104 k-points) on 4 vCPUs (AMD EPYC).", "r²SCAN single point with band energies, 3 runs (6 atoms, 10×10×10 k-mesh, spin-polarised): from 16 s (bands at 220 k-points) to 22 s (bands at 320 k-points) on 16 vCPUs (AMD EPYC), summing to 59 s.", "BoltzTraP2, band interpolation and Boltzmann transport, 3 runs (6 atoms, 9 bands): from 6 s (45 irreducible k-points) to 8 s (220 irreducible k-points) on 4 vCPUs (AMD EPYC), summing to 21 s.", "Together these used 20 vCPU-minutes."]}}